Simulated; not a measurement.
{"formula": "ScAu3", "space_group": "Pmmn", "property": "core-level shift in X-ray photoemission", "of": {"line": "Sc 2p", "reference": "scandium, in space group 194"}, "method": {"name": "r²SCAN without spin–orbit coupling, with a core electron lifted to the Fermi level on one atom in a supercell of 32 atoms, and the valence electrons relaxed (ΔSCF). Our own script subtracts the reference crystal's result", "program": "VASP 6.6.1", "known_error": "In our tests on 43 lines of metals it missed the measured shifts by 0.3 eV on average, and Pd's and Pt's in intermetallics were about 0.6 too high."}, "notes": ["A positive shift is a higher binding energy than the reference's. The initial-state part is from the level's depth in the ground state, and the screening part is positive where the hole is screened less well than in the reference. Satellites, vibrations and surfaces are left out.", "The level's depth is from the crystal's own cell, and the screening part from two runs of the supercell with the same settings, with the hole and without. There the hole's atom is a species of its own, and the others may have softer PAW files.", "The reference was calculated at its measured structure."], "caution": "The crystal's structure or ground state is in some doubt; see the notes after the results.", "values": {"binding_energy_from_the_fermi_level_eV": 399.26, "binding_energy_shift_eV": 0.96, "initial_state_part_eV": 0.82, "screening_part_eV": 0.14, "counted_from": "the Fermi level", "reference_counted_from": "the Fermi level"}, "structure": {"origin_choice": 2, "cell": {"a": 4.861, "b": 5.894, "c": 5.01}, "sites": [["Sc", "2a", 0.25, 0.25, 0.1549], ["Au", "2b", 0.25, 0.75, 0.1563], ["Au", "4e", 0.25, 0.5022, 0.6618]], "relaxed_in": "r²SCAN", "starting_structure": "a calculated one from the Materials Cloud three-dimensional crystals database, as copied in the data set Massive Atomic Diversity"}, "ground_state": {"method": "r²SCAN", "program": "our DFT code", "energy_above_hull_meV_per_atom": 10, "magnetic_order": "none"}, "notes_on_the_results": {"notes": ["The remaining notes are on the crystal's structure and ground state.", "Learned potentials relaxed some other structures of this formula and put them higher, and DFT didn't calculate them, so one may still be lower."]}, "run_times": {"this_property": ["VASP, r²SCAN ground state with its core levels, 2 runs: 26 s (2 atoms, 5,200 k-points) and 2.8 min (8 atoms, 588 k-points) on 16 vCPUs (AMD EPYC).", "VASP, r²SCAN ΔSCF core-level binding energy from a ground state and a core-hole run, 2 runs: 6.3 min (32 atoms, 45 k-points) and 11 min (36 atoms, 48 k-points) on 16 vCPUs (Intel Xeon).", "Together these used 5.4 vCPU-hours.", "Its runs, timed or not, include those on its reference."]}}